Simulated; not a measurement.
{"formula": "H4B2O4", "space_group": "P2_1/c", "property": "relaxed structure and ground state", "method": {"name": "PBEsol", "program": "dft", "in_general": "The crystal is relaxed with density functional theory in a plane-wave PAW code, using PBEsol, a GGA functional, with spin. DFT starts from a learned potential's guess (PET-MAD or PET-OMat) where that lies near the starting structure, and from the starting structure too where the guess goes far. A few collinear magnetic orders are tried wherever a moment survives, and the relaxation keeps the starting symmetry unless such an order lowers it. All this is at 0 K, for perfectly ordered crystals, without zero-point energy, spin–orbit coupling, a Hubbard U or long-range dispersion forces."}, "notes": ["Its formula, as written here, counts as 2 formula units."], "structure": {"cell": {"a": 7.851, "b": 7.525, "c": 7.627, "beta": 121.84}, "sites": [["H", "4e", 0.0681, 0.1938, 0.0677], ["H", "4e", 0.1928, 0.5683, 0.6948], ["H", "4e", 0.3492, 0.6244, 0.3467], ["H", "4e", 0.3749, 0.1522, 0.8768], ["B", "4e", 0.0837, 0.5783, 0.0835], ["B", "4e", 0.4211, 0.0836, 0.4228], ["O", "4e", 0.0561, 0.7415, 0.5575], ["O", "4e", 0.2391, 0.0564, 0.2441], ["O", "4e", 0.2594, 0.5244, 0.2556], ["O", "4e", 0.4747, 0.2426, 0.9768]], "relaxed_in": "PBEsol", "starting_structure": "a measured one from the Crystallography Open Database", "before_relaxation": {"space_group": "P2_1/c", "cell": {"a": 7.409, "b": 7.666, "c": 7.042, "beta": 116.04}, "sites": [["H", "4e", 0.048, 0.211, 0.042], ["H", "4e", 0.208, 0.546, 0.708], ["H", "4e", 0.328, 0.605, 0.334], ["H", "4e", 0.392, 0.176, 0.901], ["B", "4e", 0.08, 0.5763, 0.0839], ["B", "4e", 0.4235, 0.0816, 0.4243], ["O", "4e", 0.0537, 0.7468, 0.5591], ["O", "4e", 0.2462, 0.0551, 0.2479], ["O", "4e", 0.2498, 0.5226, 0.2543], ["O", "4e", 0.4758, 0.2485, 0.9797]]}}, "values": {"volume_Å3_per_atom": 9.57, "density_g_per_cm3": 1.56, "formation_energy_eV_per_atom": -1.426, "band_gap_eV": 4.55, "least_direct_gap_eV": 4.56, "magnetic_order": "none"}, "measured": ["Measured at an unlisted temperature: a = 7.409 Å, b = 7.666 Å, c = 7.042 Å and β = 116.04° (Baber et al., New Journal of Chemistry, 2003; COD 7050579). The relaxed volume is 6.5% larger. In the measured cell, the relaxed fractional coordinates put every atom but H within 0.07 Å of its measured place, and every H within 0.25 Å. A measured place of H is often rough, above all where it was found with X-rays, which hardly see H and put it too near the atom that it is bonded to."], "notes_on_the_results": {"notes": ["Relaxed H₄B₂O₄ (its formula unit is taken as H₂BO₂): space group P2_1/c, 40 atoms in the primitive cell, 9.57 Å³ per atom, 1.56 g/cm³", "Neighbours: H1, H2, H3 and H4 have 1 O at 1.00 to 1.01 Å, and face 1 O at 1.60 to 1.67 Å (O–H···O 163 to 166°). B1 and B2 have 2 O at 1.37 Å (116° apart) and 1 B at 1.72 Å. O1, O2, O3 and O4 have 1 H at 1.00 to 1.01 Å and 1 B at 1.37 Å.", "The strongest bonds, judged by their lengths, form separate H₄B₂O₄ groups, and the shortest contact between those is H–O at 1.60 Å. Between atoms other than H it is O–O at 2.59 Å.", "DFT ends in this structure both from the starting structure and from a learned potential's guess.", "Formation energy: −1.426 eV per atom, from H₂ molecules, α-rhombohedral B (space group R-3m) and O₂ molecules.", "Magnetism: no moments survive from a start with parallel spins.", "Band gap (PBEsol): 4.55 eV, indirect, from a point near k = (0, 0.2, 0) to Γ. At their nearest, the two edges' k-points lie 0.17 Å⁻¹ apart. The least direct gap is 4.56 eV, at Γ. Here k is in the reciprocal axes of the conventional cell."]}, "run_times": {"this_calculation": ["The learned potential PET-MAD, first guess at the structure, which DFT may not use (40 atoms): 18 s on 4 vCPUs (AMD EPYC).", "PBEsol single point, 2 runs (40 atoms, 36 k-points, spin-polarised): 5 s each on 16 vCPUs (AMD EPYC).", "PBEsol relaxation, 5 runs (40 atoms): from 3 s (3×3×3 k-mesh, 2 steps) to 14 s (16 k-points, 13 steps) on 16 vCPUs, summing to 42 s.", "PBEsol single point with band energies, 2 runs (40 atoms, 3×3×3 k-mesh): 3 s (bands at 20 k-points) and 7 s (bands at 77 k-points) on 16 vCPUs (AMD EPYC).", "Together these used 18 vCPU-minutes."]}}